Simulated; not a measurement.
{"property": "XPS core-level shifts at a defect", "host": "4H-SiC", "formula": "SiC", "space_group": "P6_3mc", "defect": "Al on a site of C", "symbol": "Al_C(-1)", "charge": -1, "series": ["Core-level shifts of Al in 4H-SiC", "Core-level shifts of the host's atoms around a guest on a site of C in 4H-SiC"], "method": "Every value is calculated by DFT, and not measured, in the plane-wave PAW program VASP 6.6.1. The cell has 160 sites, on a lattice from r²SCAN in our DFT code, with one mean-value k-point, a cutoff of 410 eV and the PAW files Al_GW, C and Si_GW. The start is the lowest state of this charge in an earlier search of many sites, shapes and spins, in r²SCAN and HSE06. Its relaxation is in the meta-GGA r²SCAN, as a closed shell. That state's bonds, charges and core levels are used to choose at most three atoms, within 5.5 Å of the defect. On that structure, r²SCAN, the screened hybrid HSE06 and the GGA PBEsol give each one's binding energy as the difference of two total energies (ΔSCF), without and with a whole core hole. Its electron leaves the cell, the valence electrons relax, and the atoms and the other core electrons are held. The hole has no spin, and there is no spin–orbit coupling. Such an energy holds a constant of the PAW file, so only its shift is given, from a reference in the same supercell. Our own code aligns each cell with the perfect one by its far atoms' core levels, and takes out the potential of a charged defect's images, as Kumagai and Oba's point charges (Phys. Rev. B 89, 195205) in the crystal's calculated static permittivity. Bader charges are from critic2, with the smooth valence density summed in the whole density's basins, so they can differ from all-electron ones. The warm-ups start from neutral atoms' density, which in a charged cell draws a harmless warning from VASP's mixer (BRMIX).", "definitions": "A positive shift is to a higher binding energy. It's that between two peaks of one sample, with one Fermi level, in the limit of few defects. A defect that moves the Fermi level also moves all the peaks together, which isn't counted. A charged defect's own potential is counted, with no screening by free carriers or by a nearby defect of the other sign. The initial-state part is from the Kohn–Sham core level in the ground state, and the screening part is the rest, which is negative where the electrons screen the hole better than at the reference. The final state is the one that an SCF with a closed shell reached, and there are no satellites, widths or intensities. Few atoms lie beside a dilute defect, so a shift doesn't show that its peak could be seen. A small v is a vacancy.", "lab_check": "This method missed its lab check, whose mark was a mean miss of 25%. On 36 shifts of a host's atom with one or two known bonds changed, r²SCAN's mean miss was 0.63 eV, or 56% of the measured shifts' mean size (59% in HSE06 and 52% in PBEsol). Of the 34 that were measured at 0.3 eV or more, it gave 33 the right sign and 1 almost no shift, but it gave the smaller shift of Si–H in silicon the wrong sign. All are lines of O, C, Si, Ge or As, so no metal's line was checked, and none was measured at a lone defect in a bulk crystal. They are of the same bond at a surface, at an interface or in a film, where its strain, screening and charge differ. Our shift was too large in 13 of the 14 where our defect was charged (mostly O–H), and too small in 15 of the 22 where it was neutral. On 6 shifts between two forms of a guest, mostly in heavily doped or implanted samples, r²SCAN's mean miss was 2.55 eV (89%), with every sign right. Most of that miss is from two shifts in SiO₂ between forms of opposite charge, which it made about 2.5 times too large.", "known_error": "In our tests in r²SCAN, a cell about twice as large moved 35 shifts at 16 charged defects by a mean 0.02 eV (1.5% of their mean size) and at most 0.08, and 12 shifts at 6 neutral ones by a mean 0.04 eV (6%) and at most 0.15, at a deep defect in silicon. A cutoff of 600 eV with harder PAW files for the light elements moved 20 shifts by a mean 0.01 eV (0.7%). Like atoms' core levels in the perfect cells differ by up to 0.04 eV, and mostly by under 0.01, so a shift of under 0.1 eV means little. Searching 47 defects again, with three times the random moves, found a state that was over 0.1 eV lower at 5 of their 154 stable charges (3%), all in oxides.", "notes": ["In the search for starts, the same atoms had a lower state as another defect, so this one is metastable.", "In our tests on a few gas molecules, the frozen core of this PAW file for Al put two Al 2p shifts a mean 0.15 eV (12%) off all-electron ΔSCF's in PySCF.", "In our tests on a few gas molecules, the frozen core of this PAW file for Si made Si 2p shifts about 10% larger than all-electron ΔSCF's in PySCF with bonds to F or Cl, and about 20% with bonds to O."], "lines": [{"line": "Al 2p", "atom": "Al1", "which": "the defect's own Al", "neighbours_in_r²SCAN": "4 Si at 2.17 to 2.18 Å", "Bader_charge_in_r²SCAN_e": 1.9, "against": "the line of Al_Si(-1) in the same crystal", "shift_eV": {"r²SCAN": -3.19, "HSE06": -3.1, "PBEsol": -2.76}, "agreement_between_methods": "The three methods agree on the sign. They span 0.43 eV, or 14% of their mean size.", "parts_in_r²SCAN_eV": {"initial_state": -2.54, "screening": -0.65}, "alignment_and_images_included_in_r²SCAN_eV": 0.06, "reference_sites_in_r²SCAN": [{"neighbours": "4 C at 1.97 to 1.98 Å", "Bader_charge_e": 2.29}]}, {"line": "Si 2p", "atom": "Si3", "which": "the Si whose bonds the defect changes most, or one of several such, which is on or near a site of its own, 2.2 Å from the nearest part of the defect", "neighbours_in_r²SCAN": "3 C at 1.89 Å and 1 Al at 2.18 Å", "Bader_charge_in_r²SCAN_e": 1.42, "against": "the line of Si on the same kind of site in the perfect crystal", "shift_eV": {"r²SCAN": -1.76, "HSE06": -1.76, "PBEsol": -1.59}, "shift_from_the_mean_line_of_all_its_sites_eV": {"r²SCAN": -1.75, "HSE06": -1.74, "PBEsol": -1.57}, "agreement_between_methods": "The three methods agree on the sign. They span 0.17 eV, or 10% of their mean size.", "parts_in_r²SCAN_eV": {"initial_state": -1.51, "screening": -0.25}, "alignment_and_images_included_in_r²SCAN_eV": -0.28, "reference_sites_in_r²SCAN": [{"share": 0.5, "neighbours": "4 C at 1.88 to 1.89 Å", "Bader_charge_e": 2.74, "shift_from_the_mean_eV": -0.02}, {"is_this_atom's": true, "share": 0.5, "neighbours": "4 C at 1.89 to 1.90 Å", "Bader_charge_e": 2.73, "shift_from_the_mean_eV": 0.02}]}, {"line": "C 1s", "atom": "C8", "which": "of the C at and around the defect, the one with the largest initial-state shift, which is on or near a site of its own, 3.2 Å from the nearest part of the defect", "neighbours_in_r²SCAN": "4 Si at 1.84 to 1.89 Å", "Bader_charge_in_r²SCAN_e": -2.75, "against": "the line of C on the same kind of site in the perfect crystal", "shift_eV": {"r²SCAN": -0.5, "HSE06": -0.51, "PBEsol": -0.47}, "shift_from_the_mean_line_of_all_its_sites_eV": {"r²SCAN": -0.47, "HSE06": -0.48, "PBEsol": -0.45}, "agreement_between_methods": "The three methods agree on the sign. They span 0.04 eV, or 8% of their mean size.", "parts_in_r²SCAN_eV": {"initial_state": -0.44, "screening": -0.06}, "alignment_and_images_included_in_r²SCAN_eV": -0.26, "reference_sites_in_r²SCAN": [{"share": 0.5, "neighbours": "4 Si at 1.88 to 1.90 Å", "Bader_charge_e": -2.73, "shift_from_the_mean_eV": -0.03}, {"is_this_atom's": true, "share": 0.5, "neighbours": "4 Si at 1.89 Å", "Bader_charge_e": -2.73, "shift_from_the_mean_eV": 0.03}]}], "structure_in_r²SCAN": {"shape": "One Al lies on a 4-fold site of C, with 4 Si at 2.17 to 2.18 Å. The site of C that holds Al is of kind 2 of 2, which has 4 Si at 1.89 Å in the perfect crystal.", "largest_force_eV_per_Å": 0.02, "triplet_above_the_closed_shell_at_this_structure_and_k_point_eV": 1.76, "nearest_and_most_shifted_atoms": {"columns": "atom, x, y and z (Å from the defect's middle), Bader charge (e), and initial-state shift (eV; Al 2p, C 1s and Si 2p) from its own site in the perfect crystal, or for one of the defect's own atoms from its reference", "rows": ["Al1 0.000 0.000 0.000 +1.90 -2.54", "Si2 0.000 0.001 -2.171 +1.46 -1.38", "Si3 0.004 2.044 0.747 +1.42 -1.51", "Si4 1.774 -1.015 0.749 +1.42 -1.50", "Si5 -1.776 -1.023 0.743 +1.42 -1.46", "Si6 0.001 0.001 3.137 +2.70 -0.19", "C7 1.582 -2.742 0.014 -2.75 -0.44", "C8 -1.588 2.740 0.014 -2.75 -0.44", "C9 0.002 -1.835 -2.590 -2.74 -0.41", "C10 1.594 0.919 -2.586 -2.74 -0.39", "C11 -1.591 0.917 -2.592 -2.74 -0.41", "C12 -1.587 -2.753 0.010 -2.74 -0.39", "C13 -3.181 0.003 0.010 -2.74 -0.40", "C14 1.596 2.753 0.019 -2.74 -0.40", "C15 3.183 0.009 0.020 -2.74 -0.39", "C16 -1.592 -0.917 2.624 -2.73 -0.35", "Si17 3.092 -3.583 0.645 +2.75 -0.43", "Si18 -1.561 4.469 0.644 +2.75 -0.44"]}, "references": {"Al_Si(-1)": "One Al lies on a 4-fold site of Si, with 4 C at 1.97 to 1.98 Å. The site of Si that holds Al is of kind 2 of 2, which has 4 C at 1.89 to 1.90 Å in the perfect crystal."}, "primitive_cell_Å": ["3.0779 0.0000 0.0000", "-1.5390 2.6655 0.0000", "0.0000 0.0000 10.0772"], "supercell_matrix": [[0, 4, 0], [2, -1, -1], [-5, -2, 0]], "nearest_image_Å": 12.3}, "run_times": ["r²SCAN relaxation in VASP, with core levels and a triplet's single point, 2 runs (160 atoms): 237 to 306 s each on 16 vCPUs (AMD EPYC, Intel Xeon).", "r²SCAN relaxation of the perfect cell in VASP, with core levels and Bader charges (160 atoms): 369 s on 16 vCPUs (AMD EPYC).", "r²SCAN single point in VASP, and its Bader charges in critic2, 3 runs (160 atoms): 222 to 369 s each on 16 vCPUs (AMD EPYC).", "r²SCAN single points without a core hole and with each, in VASP, from a semilocal warm-up, 4 runs (160 atoms): 347 to 752 s each on 16 vCPUs (AMD EPYC, Intel Xeon).", "HSE06 single point without a core hole, in VASP, from a semilocal warm-up, 3 runs (160 atoms): 380 to 800 s each on 16 vCPUs (AMD EPYC).", "HSE06 single point with a core hole, in VASP, from a semilocal warm-up, 8 runs (160 atoms): 397 to 755 s each on 16 vCPUs (AMD EPYC).", "PBEsol single points without a core hole and with each, in VASP, from a semilocal warm-up, 4 runs (160 atoms): 165 to 435 s each on 16 vCPUs (AMD EPYC, Intel Xeon).", "PBEsol single point without a core hole, in VASP, from a semilocal warm-up (160 atoms): 72 s on 16 vCPUs (AMD EPYC)."]}